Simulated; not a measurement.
{"formula": "Mn3Si", "space_group": "Fm-3m", "property": "relaxed structure and ground state", "method": {"name": "PBE+D3", "program": "dft", "in_general": "The crystal is relaxed with density functional theory in a plane-wave PAW code, using PBE+D3, with spin. That is PBE, a GGA functional, with the D3(BJ) correction for dispersion forces. DFT starts from a learned potential's guess (PET-MAD or PET-OMat) where that lies near the starting structure, and from the starting structure too where the guess goes far. A few collinear magnetic orders are tried wherever a moment survives, and the relaxation keeps the starting symmetry unless such an order lowers it. All this is at 0 K, for perfectly ordered crystals, without zero-point energy, spin–orbit coupling or a Hubbard U."}, "structure": {"cell": {"a": 5.568}, "sites": [["Mn", "4a", 0, 0, 0], ["Mn", "8c", 0.25, 0.25, 0.25], ["Si", "4b", 0.5, 0.5, 0.5]], "relaxed_in": "PBE+D3", "starting_structure": "a measured one from the Crystallography Open Database", "before_relaxation": {"space_group": "Fm-3m", "cell": {"a": 5.722}, "sites": [["Mn", "4a", 0, 0, 0], ["Mn", "8c", 0.25, 0.25, 0.25], ["Si", "4b", 0.5, 0.5, 0.5]]}}, "values": {"volume_Å3_per_atom": 10.79, "density_g_per_cm3": 7.42, "formation_energy_eV_per_atom": -0.411, "band_gap_eV": 0.0, "magnetic_order": "antiferromagnetic", "net_spin_moment_μB_per_formula_unit": 0.0, "largest_atomic_spin_moment_μB": 2.02}, "measured": ["Measured at an unlisted temperature: a = 5.722 Å (Acta Chemica Scandinavica, 1960; COD 9015794). The relaxed volume is 7.9% smaller."], "notes_on_the_results": {"notes": ["Relaxed Mn₃Si: space group Fm-3m, 4 atoms in the primitive cell, 10.79 Å³ per atom, 7.42 g/cm³", "Neighbours: Mn1 has 8 Mn at 2.41 Å and 6 Si at 2.78 Å. Mn2 has 4 Si at 2.41 Å and 10 Mn (4 at 2.41 and 6 at 2.78 Å). Si has 14 Mn (8 at 2.41 and 6 at 2.78 Å). The shortest Si–Si distance is 3.94 Å.", "Formation energy: −0.411 eV per atom, from antiferromagnetic γ-Mn (space group I4/mmm, not its usual form) and Si (space group Fd-3m).", "Magnetism: antiferromagnetic, with no net moment. Spins are opposed in half of the Mn1–Mn1 pairs at 3.94 Å and in all at 5.57 Å. The spins form alternating (111) layers, 3.2 Å apart. The moments within atomic spheres, whose radii are about 0.4 of each atom's shortest bond and so grow with it, are Mn1 ±2.02, Mn2 ±0.25 μB.", "This is the lowest state found from 13 collinear starts. On the structure relaxed from parallel spins, rougher runs with fewer k-points give the states these energies in meV per magnetic atom, by the share of Mn1–Mn1 pairs that are opposed: this order (half at 3.95 Å), −8.4; parallel on Mn1 with Mn2 opposed, 0; 2/3 at 3.95 Å, +15.0; no moments, +409. With each relaxed and with the full k-points, this state lies 12.6 meV per magnetic atom below the state whose large Mn spins are parallel. The atoms that count as magnetic here are 1/3 of the Mn.", "Band gap (PBE+D3): none, so it is a metal. The density of states at the Fermi level, averaged over about 0.1 eV, is 1.05 per eV per atom."]}, "run_times": {"this_calculation": ["PBE+D3 single point, 6 runs (spin-polarised): from 3 s (4 atoms, 6×6×6 k-mesh) to 49 s (4 atoms, 9×9×9 k-mesh, light settings) on 4 vCPUs, summing to 80 s.", "PBE+D3 relaxation, 2 runs (4 atoms, spin-polarised): 5 s (1,024 k-points, 5 steps) and 11 s (17×17×17 k-mesh, 2 steps) on 4 vCPUs.", "PBE+D3 relaxation, 2 runs (spin-polarised): 3 s (4 atoms, 18×18×18 k-mesh, 2 steps) and 6 s (8 atoms, 500 k-points, 5 steps) on 16 vCPUs (AMD EPYC).", "PBE+D3 single point, 11 runs (light settings): from 3 s (4 atoms, 9×9×9 k-mesh) to 23 s (8 atoms, 432 k-points, spin-polarised) on 4 vCPUs, summing to 79 s.", "PBE+D3 single point (8 atoms, 2,916 k-points, spin-polarised): 11 s on 16 vCPUs (AMD EPYC).", "PBE+D3 single point with band energies (8 atoms, 2,916 k-points, bands at 266 k-points, spin-polarised): 9 s on 16 vCPUs (AMD EPYC).", "s-dftd3, D3 dispersion energies at several volumes (4 atoms): 1 s on 4 vCPUs (AMD EPYC).", "Together these used 19 vCPU-minutes."]}}